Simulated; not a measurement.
{"formula": "Li2MnSiO4(CO3)", "space_group": "P2_1/m", "property": "refractive index and optical absorption", "method": {"name": "r²SCAN+U by independent particles, moved to HSE06's gap, without excitons, local fields, phonons or spin–orbit coupling", "program": "dft", "known_error": "We have no test on magnets, and in our tests on 54 other crystals with direct gaps over 1.2 eV, it missed the refractive index measured below the gap by 3% on average."}, "notes": ["In a magnet one shift for all transitions is crude, and those within an ion's own shell, which colour many such crystals, are missing.", "The onsets share the error of HSE06's gap. In our tests on 44 magnetic insulators of 3d metals, HSE06 missed the measured gap, mostly an edge of absorption, by 0.7 eV on average, and was usually too wide.", "The remaining notes are on the crystal's structure and ground state.", "In our tests on oxides, the gap in r²SCAN with a U missed measured ones by 0.5 eV on average, and was about as often too wide as too narrow.", "r²SCAN+U can choose the wrong magnetic order, or give one to a crystal that really has none."], "structure": {"cell": {"a": 4.969, "b": 6.242, "c": 8.229, "beta": 94.07}, "sites": [["Li", "4f", 0.227, 0.0077, 0.2572], ["Mn", "2e", 0.1964, 0.25, 0.8356], ["Si", "2e", 0.7174, 0.25, 0.077], ["C", "2e", 0.2735, 0.25, 0.5517], ["O", "2e", 0.0362, 0.25, 0.6083], ["O", "2e", 0.3152, 0.25, 0.4047], ["O", "2e", 0.3878, 0.25, 0.0416], ["O", "2e", 0.4666, 0.25, 0.669], ["O", "2e", 0.8433, 0.25, 0.8992], ["O", "4f", 0.1773, 0.5457, 0.8166]], "relaxed_in": "r²SCAN+U (U = 1.7 eV on Mn)", "starting_structure": "a calculated one from the Alexandria database"}, "values": {"refractive_index_at_long_wavelengths": 1.85, "electronic_permittivity": 3.42, "refractive_index_at_589_nm": 1.92, "refractive_index_at_589_nm_by_polarisation": {"at 16° from a": 1.85, "along b": 1.86, "at 12° from c": 2.03}, "birefringence_at_long_wavelengths": 0.146, "birefringence_at_589_nm": 0.184, "abbe_number": 17, "onset_of_direct_absorption_at_1_per_μm_eV": 3.73, "onset_above_band_gap_eV": 0.19, "onset_of_direct_absorption_at_10_per_μm_eV": 3.96, "direct_absorption_at_589_nm_per_μm": 0, "efficiency_of_an_ideal_solar_cell_0.5_μm_thick_by_direct_absorption_percent": 0.7}, "ground_state": {"method": "r²SCAN+U", "program": "dft", "energy_above_hull_meV_per_atom": 73, "magnetic_order": "antiferromagnetic"}, "notes_on_the_results": {"notes": ["Every transition is moved up by 1.21 eV, which makes the least direct gap 3.55 eV, as in HSE06. That is also its band gap.", "The transition across r²SCAN+U's least direct gap is weak: its Kane energy 2|p|²/m is 0.02 eV, as a mean over polarisations. The first transition at that point whose mean Kane energy is 1 eV or more lies 1.72 eV higher.", "Some polarisation reaches 1 per μm at 3.56 eV, and at 3.86 eV all of them do, a spread of 0.29 eV. The first polarisation lies along b and the last at 6° from b, 4° apart. In between, the strongest absorption falls back to 0.98 per μm, at 3.70 eV.", "Up to 11 eV, the mean ε₂, smoothed by 0.1 eV, has peaks of 3.6 at 4.4 eV, 2.9 at 6.2 eV, 2.1 at 6.8 eV and 2.9 at 9.2 eV."]}, "run_times": {"this_property": ["HSE06 single point with band energies (48 atoms, 3×3×3 k-mesh, bands at 8 k-points, spin-polarised): 43 s on 32 vCPUs (AMD EPYC).", "r²SCAN+U single point with independent-particle optics (48 atoms, 80 k-points, 20-point k-mesh for the optics, 283 bands, k·p interpolation between the k-points, spin-polarised): 2.1 min on 16 vCPUs (Intel Xeon).", "r²SCAN+U single point with independent-particle optics (48 atoms, 80 k-points, 1 k-point for the optics, 84 empty bands, spin-polarised): 87 s on 16 vCPUs (Intel Xeon).", "Together these used 79 vCPU-minutes."]}}